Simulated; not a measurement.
{"formula": "Ba4Y2Cu5FeO14", "space_group": "Cmmm", "property": "magnetic ground state among collinear orders", "method": {"name": "r²SCAN", "program": "dft", "known_error": "On oxides and halides that come out as metals without a U in our tests, it told rightly whether a magnet has a net moment or is an antiferromagnet in 25 of 44, and gave moments to 32 of 38 that have no magnetic order. Its competing phases and elements may have used any of our builds. Put on one zero, their energies agreed within 0.13 meV per atom in nine of ten, but about one magnetic run in fifty ended in another state."}, "notes": ["The moments are spins alone, and a site's is that within a sphere whose radius is about 0.4 of its atom's shortest bond.", "A label such as Cu1 counts that element's sites, in the structure's order.", "r²SCAN binds monovalent Cu in oxides too weakly against divalent Cu and the metal, by about 0.1 eV for each Cu atom in our test against measurement. So it makes Cu₂O unstable against CuO and Cu, though the real one is stable.", "Plain r²SCAN's moments in the antiferromagnetic metals that we tested were about right where the measured ones are large, but 1 to 2 μB too high where those are about 2 μB or less. Plain r²SCAN also gives moments, small or large, to many metals that have no magnetic order.", "Without a U, r²SCAN can turn an insulating oxide or halide with moments into a metal."], "caution": "Some of these results are doubtful; see the notes after them.", "values": {"magnetic_order": "antiferromagnetic", "kind_of_order_is_decided_in_this_method": true, "net_moment_μB_per_formula_unit": 0.0, "site_moments_μB": {"Cu1": [0.15, -0.15], "Cu2": [0.43, -0.43], "Cu3": [0.46, -0.46], "Fe": [2.51, -2.51], "O1": [0.06, -0.06], "O4": [0.09, -0.09]}, "list_of_orders": [{"order": "the ground state's order (spins opposed in all of the Fe–Fe pairs at 3.83 Å and none at 12.36 Å)", "energy_meV_per_magnetic_atom": -102}, {"order": "spins opposed in all of the Fe–Fe pairs at 3.83 Å and all at 12.36 Å", "energy_meV_per_magnetic_atom": -74}, {"order": "parallel spins (0.3 μB on only 1/5 of the Cu)", "energy_meV_per_magnetic_atom": 0}, {"order": "spins opposed in none of the Fe–Fe pairs at 3.83 Å and all at 12.36 Å (0.2 μB on only 1/5 of the Cu)", "energy_meV_per_magnetic_atom": 1.3}]}, "structure": {"cell": {"a": 7.703, "b": 23.408, "c": 3.837}, "sites": [["Ba", "8p", 0.2491, 0.4073, 0], ["Y", "4e", 0.25, 0.25, 0], ["Cu", "2c", 0.5, 0, 0.5], ["Cu", "4j", 0, 0.1802, 0.5], ["Cu", "4j", 0, 0.3216, 0.5], ["Fe", "2d", 0, 0, 0.5], ["O", "4h", 0.2473, 0, 0.5], ["O", "4i", 0, 0.189, 0], ["O", "4i", 0, 0.3112, 0], ["O", "4j", 0, 0.0771, 0.5], ["O", "4j", 0, 0.4207, 0.5], ["O", "8q", 0.2495, 0.1892, 0.5]], "relaxed_in": "r²SCAN", "starting_structure": "a calculated one from the Alexandria database"}, "ground_state": {"method": "r²SCAN", "program": "dft", "energy_above_hull_meV_per_atom": 21}, "notes_on_the_results": {"notes": ["By their coarse meshes of k-points, the list's energies can be several meV off.", "Spins are opposed in all of the Fe–Fe pairs at 3.84 Å. The spins form alternating (001) layers, 3.8 Å apart. The pairs that O bridges at over 140° are Cu–O–Cu at 3.84 Å (166 to 168°) and 3.85 Å (166°), all opposed; and Cu–O–Fe at 4.22 Å (180°), all opposed.", "This is the lowest state found from 50 collinear starts. The list's distances and energies, per Fe, are from rougher runs with fewer k-points, on the structure relaxed from parallel spins. With the two compared states relaxed and with the full k-points, this state lies 128 meV per Fe below parallel spins. The list leaves out further states, from +25 up."]}}